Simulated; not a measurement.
{"material": "I4₁/amd YSi₂(001) on P4/nmm HfSiS(001)", "family": "joints between two conductors", "design": {"substrate": "HfSiS", "film": "YSi2", "fit": 1}, "method": "One abrupt interface between two stoichiometric slabs in vacuum, at 0 K, with the film strained to the substrate. Indices are on the axes of each space group's standard setting. Each crystal was relaxed beforehand in r²SCAN+rVV10 in VASP. The learned potential PET-MAD ranked its faces and endings, and with D3 chose the arrangement, and but for magnetic metals and some other magnets set the film's thinning and inner displacements and each slab's far face, which DFT holds as they are. r²SCAN+rVV10 in our DFT code (PAW, 480 eV, dipole correction) relaxed up to 6 Å on each side of the interface, and the same atoms of each slab alone, for up to three pairs of endings. The values are those of the pair with the highest work of separation less the cost of its two cuts, which is the potential's less what the bare slabs gain in DFT.", "check_against_measurements": {"summary": "The works were compared with published values for 30 pairs. The 6 pairs of solid elements, whose values rest on estimated surface energies, were 0.27 J/m² off (root mean square), but the 24 of a metal on a carbide, nitride or boride, mostly measured as liquid drops and then raised by 28% (the median by which the solid metals' calculated surface energies exceed their liquids' measured surface tensions), were 1.3 J/m² too high on average, and their differences hardly beat predicting none (1.15 against 1.26 J/m²). The work functions of 41 faces, nearly all of elements, were 0.31 eV off, and 0.11 eV too low on average. Works between other compounds, and the distance, are unchecked. About a fifth of the library was added after this comparison: most of its magnets, ordered alloys and semimetals, every crystal of over 24 atoms, and those with Pr, Nd or a noble gas.", "properties": {"work of separation": {"bar": "missed, with an error in a change of 1.18 J/m², against a bar of 0.45 and 1.44 for predicting no change", "least_change_taken_as_resolved": "1.45 J/m²"}, "contact potential": {"bar": "missed, with an error in a change of 0.41 eV, against a bar of 0.30 and 0.82 for predicting no change", "least_change_taken_as_resolved": "0.45 eV"}}}, "warnings": ["Nothing tests how far the two crystals would react in time, or whether this interface could be grown. Other faces, endings or oxygen contents can give very different values."], "caution": "Some of these results are doubtful; see the notes after them.", "substrate": {"formula": "HfSiS", "space_group": "P4/nmm", "lattice_lengths_A": [3.515, 3.515, 7.999], "face": "(001)", "cells_in_the_ending": 1, "outer_planes_before_relaxing": "S, Hf at 0.9 Å", "on_the_relaxed_bare_face": "each element's outermost atom lies at a depth of 0.0 Å for S, 1.0 Å for Hf and 3.1 Å for Si", "bare_work_function_eV": 4.77}, "film": {"formula": "YSi2", "space_group": "I4_1/amd", "lattice_lengths_A": [3.953, 3.953, 14.593], "face": "(001)", "cells_in_the_ending": 1, "outer_planes_before_relaxing": "Si, Y at 1.2 Å, Si at 2.4 Å", "on_the_relaxed_bare_face": "each element's outermost atom lies at a depth of 0.0 Å for Si and 1.1 Å for Y", "note": "The lattice lengths are the unstrained crystal's, and the bare levels the strained film's.", "bare_work_function_eV": 4.46}, "fit": "4 cells of YSi₂(001) on 5 of HfSiS(001), with [100] along [120], in 61.8 Å² and 108 atoms; the film is strained by −0.6% and −0.6% in the plane and +0.9% along its normal", "values": {"work_of_separation_J_per_m2": 0.44, "shortest_distance_across_A": 2.81, "contact_potential_eV": -0.31}, "standard_errors": {}, "definitions": {"work_of_separation_J_per_m2": "The energy to part the interface into two relaxed slabs, with the film still strained.", "shortest_distance_across_A": "The shortest distance between an atom of the substrate and one of the film.", "contact_potential_eV": "The film's work function less the substrate's, on the bare faces that join."}, "search": ["the learned potential PET-MAD, with D3's dispersion, relaxed 32 placings, and has a work of separation of 0.46 J/m² for this one", "HfSiS ends, before relaxing and in one cell of its face, in S, Hf at 0.9 Å", "YSi₂ ends, before relaxing and in one cell of its face, in Si, Y at 1.2 Å, Si at 2.4 Å"], "other_endings": [], "bonding": "shortest distance across 2.81 Å (Y–S, the film's atom first); contacts within 1.17 times their covalent radii and 0.7 Å of both atoms' shortest: Y–S 1.6 per nm² at 2.81 Å", "structure": {"cell_A": [[3.515, 7.03, 0.0], [-7.03, 3.515, 0.0], [0.0, 0.0, 43.2]], "symbols": "S Hf Si Si Hf S S Hf Si Si Hf S S Hf Si Si Hf S S Hf Si Si Hf S S Hf Si Si Hf S S Hf Si Si Hf S S Hf Si Si Hf S S Hf Si Si Hf S S Hf Si Si Hf S S Hf Si Si Hf S Si Y Si Si Y Si Si Y Si Si Y Si Si Y Si Si Y Si Si Y Si Si Y Si Si Y Si Si Y Si Si Y Si Si Y Si Si Y Si Si Y Si Si Y Si Si Y Si", "substrate_atoms": 60, "positions_from_the_learned_potential_A": [[-1.76, 3.52, 6.75], [-3.51, 5.27, 7.73], [-3.52, 3.52, 9.84], [-1.76, 5.27, 9.84], [-1.76, 3.51, 11.96], [-3.51, 5.27, 12.85], [-1.76, 3.51, 14.78], [-3.51, 5.27, 15.67], [-3.51, 3.52, 17.8], [-1.76, 5.27, 17.8], [-1.76, 3.52, 19.91], [-3.52, 5.27, 20.86], [-1.76, 7.03, 6.75], [-3.51, 8.79, 7.73], [-3.52, 7.03, 9.84], [-1.76, 8.79, 9.84], [-1.76, 7.03, 11.96], [-3.51, 8.79, 12.85], [-1.76, 7.03, 14.78], [-3.51, 8.79, 15.67], [-3.52, 7.03, 17.8], [-1.76, 8.79, 17.8], [-1.75, 7.03, 19.91], [-3.51, 8.79, 20.86], [-5.27, 3.52, 6.75], [0.0, 1.76, 7.73], [3.51, 7.03, 9.84], [-5.27, 5.27, 9.84], [-5.27, 3.51, 11.96], [0.0, 1.76, 12.85], [-5.27, 3.51, 14.78], [0.0, 1.76, 15.67], [3.51, 7.03, 17.8], [-5.27, 5.28, 17.8], [-5.27, 3.51, 19.89], [0.0, 1.75, 20.86], [1.76, 3.52, 6.75], [0.0, 5.27, 7.73], [-0.0, 3.52, 9.84], [1.76, 5.27, 9.84], [1.76, 3.51, 11.96], [0.0, 5.27, 12.85], [1.76, 3.51, 14.78], [0.0, 5.27, 15.67], [-0.0, 3.52, 17.8], [1.75, 5.27, 17.8], [1.75, 3.51, 19.91], [0.0, 5.27, 20.96], [1.76, 7.03, 6.75], [-3.51, 1.76, 7.73], [-0.0, 7.03, 9.84], [-1.76, 1.76, 9.84], [1.76, 7.03, 11.96], [-3.51, 1.76, 12.85], [1.76, 7.03, 14.78], [-3.51, 1.76, 15.67], [0.0, 7.03, 17.8], [-1.76, 1.76, 17.8], [1.76, 7.03, 19.91], [-3.51, 1.76, 20.86], [-2.64, 8.81, 36.45], [0.0, 0.9, 35.35], [-2.64, 8.81, 34.16], [-5.26, 3.54, 32.9], [2.64, 6.18, 31.7], [-5.27, 3.54, 30.58], [0.0, 0.9, 29.31], [-2.63, 8.81, 28.16], [-0.03, 0.93, 26.98], [2.52, 6.22, 25.71], [-5.27, 3.53, 24.72], [-2.78, 4.43, 23.38], [-4.39, 5.29, 36.45], [1.76, 4.42, 35.35], [-4.39, 5.3, 34.16], [-3.51, 7.05, 32.9], [0.88, 2.66, 31.7], [-3.51, 7.06, 30.58], [1.76, 4.41, 29.31], [-4.39, 5.3, 28.16], [1.72, 4.45, 27.0], [0.8, 2.74, 25.72], [-3.51, 7.05, 24.62], [-0.94, 8.04, 23.4], [0.88, 7.05, 36.45], [-3.51, 2.66, 35.35], [0.88, 7.06, 34.16], [-1.75, 1.78, 32.9], [-0.87, 7.93, 31.7], [-1.75, 1.78, 30.58], [-3.51, 2.66, 29.31], [0.88, 7.05, 28.22], [-3.47, 2.63, 26.98], [-0.8, 7.85, 25.72], [-1.76, 1.78, 24.38], [0.95, 2.54, 23.4], [-0.88, 3.53, 36.45], [-1.75, 6.17, 35.35], [-0.88, 3.54, 34.16], [0.01, 5.3, 32.9], [-2.63, 4.42, 31.7], [0.01, 5.3, 30.58], [-1.75, 6.17, 29.31], [-0.87, 3.54, 28.22], [-1.71, 6.14, 27.0], [-2.53, 4.38, 25.71], [0.0, 5.29, 23.93], [2.77, 6.16, 23.39]], "relaxed_positions_A": [[-1.76, 3.52, 6.75], [-3.51, 5.27, 7.73], [-3.52, 3.52, 9.84], [-1.76, 5.27, 9.84], [-1.76, 3.51, 11.96], [-3.51, 5.27, 12.85], [-1.76, 3.51, 14.78], [-3.51, 5.27, 15.67], [-3.51, 3.52, 17.81], [-1.75, 5.27, 17.82], [-1.76, 3.51, 19.93], [-3.52, 5.28, 20.9], [-1.76, 7.03, 6.75], [-3.51, 8.79, 7.73], [-3.52, 7.03, 9.84], [-1.76, 8.79, 9.84], [-1.76, 7.03, 11.96], [-3.51, 8.79, 12.85], [-1.76, 7.03, 14.78], [-3.51, 8.79, 15.67], [-3.52, 7.03, 17.82], [-1.76, 8.79, 17.82], [-1.76, 7.04, 19.93], [-3.51, 8.78, 20.9], [-5.27, 3.52, 6.75], [0.0, 1.76, 7.73], [3.51, 7.03, 9.84], [-5.27, 5.27, 9.84], [-5.27, 3.51, 11.96], [0.0, 1.76, 12.85], [-5.27, 3.51, 14.78], [0.0, 1.76, 15.67], [3.51, 7.03, 17.81], [-5.27, 5.27, 17.82], [-5.27, 3.52, 19.91], [-0.01, 1.74, 20.9], [1.76, 3.52, 6.75], [0.0, 5.27, 7.73], [-0.0, 3.52, 9.84], [1.76, 5.27, 9.84], [1.76, 3.51, 11.96], [0.0, 5.27, 12.85], [1.76, 3.51, 14.78], [0.0, 5.27, 15.67], [-0.0, 3.52, 17.82], [1.75, 5.27, 17.82], [1.76, 3.51, 19.94], [-0.0, 5.27, 20.98], [1.76, 7.03, 6.75], [-3.51, 1.76, 7.73], [-0.0, 7.03, 9.84], [-1.76, 1.76, 9.84], [1.76, 7.03, 11.96], [-3.51, 1.76, 12.85], [1.76, 7.03, 14.78], [-3.51, 1.76, 15.67], [0.0, 7.03, 17.82], [-1.76, 1.76, 17.82], [1.77, 7.03, 19.93], [-3.5, 1.78, 20.9], [-2.64, 8.8, 36.61], [0.0, 0.9, 35.51], [-2.64, 8.81, 34.32], [-5.27, 3.54, 33.05], [2.64, 6.17, 31.86], [-5.27, 3.54, 30.74], [0.0, 0.9, 29.46], [-2.62, 8.81, 28.34], [-0.06, 0.95, 27.11], [2.48, 6.24, 25.8], [-5.27, 3.53, 24.87], [-2.82, 4.44, 23.5], [-4.39, 5.29, 36.61], [1.76, 4.41, 35.51], [-4.4, 5.3, 34.32], [-3.51, 7.05, 33.05], [0.88, 2.66, 31.86], [-3.51, 7.05, 30.74], [1.76, 4.41, 29.46], [-4.4, 5.28, 28.33], [1.71, 4.45, 27.13], [0.75, 2.77, 25.8], [-3.51, 7.05, 24.73], [-0.99, 8.05, 23.52], [0.88, 7.05, 36.61], [-3.51, 2.66, 35.51], [0.88, 7.05, 34.32], [-1.75, 1.78, 33.05], [-0.87, 7.93, 31.86], [-1.75, 1.78, 30.74], [-3.51, 2.65, 29.46], [0.88, 7.05, 28.37], [-3.45, 2.6, 27.11], [-0.74, 7.81, 25.8], [-1.76, 1.78, 24.33], [0.99, 2.53, 23.52], [-0.88, 3.53, 36.61], [-1.76, 6.17, 35.51], [-0.88, 3.54, 34.32], [0.01, 5.29, 33.05], [-2.63, 4.42, 31.86], [0.01, 5.3, 30.74], [-1.75, 6.17, 29.46], [-0.88, 3.53, 28.37], [-1.7, 6.13, 27.13], [-2.47, 4.35, 25.8], [-0.0, 5.29, 23.79], [2.82, 6.14, 23.51]], "largest_force_eV_per_A": 0.049}, "notes_on_the_results": {"warnings": ["HfSiS has few states at its Fermi level, which its faces, strain or doping can therefore move, and it's calculated without spin–orbit coupling."]}, "run_times": ["structure search with the learned potential PET-MAD and D3 (108 atoms): 113 s on 16 vCPUs (AMD EPYC).", "r²SCAN+rVV10 relaxation of a slab in our DFT code, 3 runs (48 to 108 atoms): 36 to 190 s each on 16 vCPUs (AMD EPYC).", "r²SCAN+rVV10 single point of a slab in our DFT code (108 atoms): 321 s on 60 vCPUs (AMD EPYC).", "r²SCAN+rVV10 single point of a slab in our DFT code, 2 runs (48 to 60 atoms): 70 to 107 s each on 16 vCPUs (AMD EPYC, Intel Xeon)."]}